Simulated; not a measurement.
{"series": "The ions of MoIₙ, in the gas", "what_changes": "the number of I ligands, n", "about": "These values are gathered from the members' own records, and the series may have further members that aren't given here. A pair of members is compared in the methods that have both. The methods disagree on it if two put it in opposite orders, each by more than any stated margin, and it's otherwise too close to tell if one is within that margin. Signs are counted likewise. A percentage is null where the mean size is within the margin. Agreement between methods doesn't show that they're right.", "quantities": [{"quantity": "the vertical ionisation energy, in eV", "methods_and_checks": ["Single points in PySCF, in a triple-zeta basis with diffuse functions (quadruple zeta for CCSD(T)), on ωB97X-D3(BJ) structures, with a shared spin–orbit shift and, unless the value is vertical, zero-point energy. A member may never have been made. The check that follows covers only the members that are marked as within it. On 24 measured vertical ionisation energies of transition metals' compounds (d⁰ and d¹⁰ halides and oxides, metallocenes and two carbonyls), ωB97M-V is off by a mean of 0.22 eV (2.3%), which passes the limit of 5% that was set beforehand, as do its trends."], "members": [{"member": "MoI", "note": "The spin–orbit shift, which is only rough for a transition metal's ions, is 0.22 eV for this value.", "ωB97M-V": 7.86, "PBE0-D3(BJ)": 7.96, "r²SCAN-D4": 8.08, "B2GP-PLYP-D3(BJ)": 7.86, "CCSD(T)": 7.96}, {"member": "MoI2", "ωB97M-V": 8.36, "PBE0-D3(BJ)": 8.13, "r²SCAN-D4": 7.96, "B2GP-PLYP-D3(BJ)": 7.98, "CCSD(T)": 8.05}, {"member": "MoI3", "note": "ωB97M-V is 0.43 eV from CCSD(T) for this value, so the main value is unsure. In the reference determinant of B2GP-PLYP-D3(BJ), MoI3⁺ at the neutral's structure is a mixture of spins (⟨S²⟩ is 2.18, against 2.00 for a pure triplet), which makes B2GP-PLYP-D3(BJ) less sure.", "ωB97M-V": 8.52, "PBE0-D3(BJ)": 8.21, "r²SCAN-D4": 7.96, "B2GP-PLYP-D3(BJ)": 7.92, "CCSD(T)": 8.09}, {"member": "MoI4", "note": "ωB97M-V is 0.49 eV from CCSD(T) for this value, so the main value is unsure.", "ωB97M-V": 8.19, "PBE0-D3(BJ)": 7.87, "r²SCAN-D4": 7.66, "B2GP-PLYP-D3(BJ)": 7.36, "CCSD(T)": 7.7}, {"member": "MoI5", "ωB97M-V": 8.32, "PBE0-D3(BJ)": 7.88, "r²SCAN-D4": 7.71, "B2GP-PLYP-D3(BJ)": 7.8, "CCSD(T)": 7.99}], "agreement": {"margin": 0.05, "all methods": {"on_each_member's_sign": {"agree": 5, "disagree": 0}, "on_each_pair's_order": {"agree": 3, "disagree": 5, "too_close_to_tell": 2}}, "PBE0-D3(BJ) against ωB97M-V": {"on_each_member's_sign": {"agree": 5, "disagree": 0}, "on_each_pair's_order": {"agree": 6, "disagree": 2, "too_close_to_tell": 2}, "mean_difference": -0.24, "mean_absolute_difference_as_percent_of_the_mean_size": 3.4, "mean_absolute_difference_in_changes_between_members_as_percent_of_their_mean_size": 78.5}, "r²SCAN-D4 against ωB97M-V": {"on_each_member's_sign": {"agree": 5, "disagree": 0}, "on_each_pair's_order": {"agree": 3, "disagree": 4, "too_close_to_tell": 3}, "mean_difference": -0.376, "mean_absolute_difference_as_percent_of_the_mean_size": 5.6, "mean_absolute_difference_in_changes_between_members_as_percent_of_their_mean_size": 122.1}, "B2GP-PLYP-D3(BJ) against ωB97M-V": {"on_each_member's_sign": {"agree": 5, "disagree": 0}, "on_each_pair's_order": {"agree": 6, "disagree": 3, "too_close_to_tell": 1}, "mean_difference": -0.466, "mean_absolute_difference_as_percent_of_the_mean_size": 5.6, "mean_absolute_difference_in_changes_between_members_as_percent_of_their_mean_size": 126.2}, "CCSD(T) against ωB97M-V": {"on_each_member's_sign": {"agree": 5, "disagree": 0}, "on_each_pair's_order": {"agree": 6, "disagree": 1, "too_close_to_tell": 3}, "mean_difference": -0.292, "mean_absolute_difference_as_percent_of_the_mean_size": 4.0, "mean_absolute_difference_in_changes_between_members_as_percent_of_their_mean_size": 87.2}}}, {"quantity": "the adiabatic ionisation energy, in eV", "methods_and_checks": ["Single points in PySCF, in a triple-zeta basis with diffuse functions (quadruple zeta for CCSD(T)), on ωB97X-D3(BJ) structures, with a shared spin–orbit shift and, unless the value is vertical, zero-point energy. A member may never have been made. Each ion has the lowest form that any start reached. Other isomers weren't searched for, and may lie lower. The check that follows covers only the members that are marked as within it. On 23 measured adiabatic ionisation energies of transition metals' compounds (small oxides, carbonyls, Cp compounds and three monofluorides), ωB97M-V is off by a mean of 0.22 eV (2.9%), which passes the limit of 5% that was set beforehand, as do its trends."], "members": [{"member": "MoI", "note": "The spin–orbit shift, which is only rough for a transition metal's ions, is 0.20 eV for this value.", "ωB97M-V": 7.85, "PBE0-D3(BJ)": 7.83, "r²SCAN-D4": 7.83, "B2GP-PLYP-D3(BJ)": 7.76, "CCSD(T)": 7.78}, {"member": "MoI2", "ωB97M-V": 8.31, "PBE0-D3(BJ)": 8.12, "r²SCAN-D4": 7.99, "B2GP-PLYP-D3(BJ)": 7.94, "CCSD(T)": 8.06}, {"member": "MoI3", "ωB97M-V": 8.49, "PBE0-D3(BJ)": 8.22, "r²SCAN-D4": 8.04, "B2GP-PLYP-D3(BJ)": 7.92, "CCSD(T)": 8.15}, {"member": "MoI4", "note": "ωB97M-V is 0.37 eV from CCSD(T) for this value, so the main value is unsure. In CCSD(T) the adiabatic ionisation energy is above the vertical one, by up to 0.11 eV in electronic energy, which a method's own lowest structures and states couldn't give. These are single points on ωB97X-D3(BJ)'s, so at least one of the two values is poor there.", "ωB97M-V": 8.21, "PBE0-D3(BJ)": 7.92, "r²SCAN-D4": 7.78, "B2GP-PLYP-D3(BJ)": 7.47, "CCSD(T)": 7.84}, {"member": "MoI5", "note": "MoI5⁺ has 1 new I–I contact at a bonding distance (2.98 Å). So this value isn't comparable with an intact ion's. The methods disagree on the form of MoI5⁺: another is lower in ωB97M-V, by up to 0.13 eV. In r²SCAN-D4 the adiabatic ionisation energy is above the vertical one, by up to 0.14 eV in electronic energy, which a method's own lowest structures and states couldn't give. These are single points on ωB97X-D3(BJ)'s, so at least one of the two values is poor there. Its own record has more doubts.", "ωB97M-V": 8.15, "PBE0-D3(BJ)": 7.96, "r²SCAN-D4": 7.9, "B2GP-PLYP-D3(BJ)": 7.95, "CCSD(T)": 8.07}], "agreement": {"margin": 0.05, "all methods": {"on_each_member's_sign": {"agree": 5, "disagree": 0}, "on_each_pair's_order": {"agree": 5, "disagree": 2, "too_close_to_tell": 3}}, "PBE0-D3(BJ) against ωB97M-V": {"on_each_member's_sign": {"agree": 5, "disagree": 0}, "on_each_pair's_order": {"agree": 9, "disagree": 0, "too_close_to_tell": 1}, "mean_difference": -0.192, "mean_absolute_difference_as_percent_of_the_mean_size": 2.3, "mean_absolute_difference_in_changes_between_members_as_percent_of_their_mean_size": 43.1}, "r²SCAN-D4 against ωB97M-V": {"on_each_member's_sign": {"agree": 5, "disagree": 0}, "on_each_pair's_order": {"agree": 7, "disagree": 1, "too_close_to_tell": 2}, "mean_difference": -0.294, "mean_absolute_difference_as_percent_of_the_mean_size": 3.6, "mean_absolute_difference_in_changes_between_members_as_percent_of_their_mean_size": 72.2}, "B2GP-PLYP-D3(BJ) against ωB97M-V": {"on_each_member's_sign": {"agree": 5, "disagree": 0}, "on_each_pair's_order": {"agree": 5, "disagree": 2, "too_close_to_tell": 3}, "mean_difference": -0.394, "mean_absolute_difference_as_percent_of_the_mean_size": 4.8, "mean_absolute_difference_in_changes_between_members_as_percent_of_their_mean_size": 116.0}, "CCSD(T) against ωB97M-V": {"on_each_member's_sign": {"agree": 5, "disagree": 0}, "on_each_pair's_order": {"agree": 8, "disagree": 1, "too_close_to_tell": 1}, "mean_difference": -0.222, "mean_absolute_difference_as_percent_of_the_mean_size": 2.7, "mean_absolute_difference_in_changes_between_members_as_percent_of_their_mean_size": 59.7}}}, {"quantity": "the adiabatic electron affinity, in eV", "methods_and_checks": ["Single points in PySCF, in a triple-zeta basis with diffuse functions (quadruple zeta for CCSD(T)), on ωB97X-D3(BJ) structures, with a shared spin–orbit shift and, unless the value is vertical, zero-point energy. A member may never have been made. Each ion has the lowest form that any start reached. Other isomers weren't searched for, and may lie lower. The check that follows covers only the members that are marked as within it. On 36 measured adiabatic electron affinities of transition metals' compounds (mostly oxides and carbonyls, with only two halides), ωB97M-V is off by a mean of 0.20 eV (9.8%), which passes the limit of 12% that was set beforehand, as do its trends."], "members": [{"member": "MoI", "ωB97M-V": 1.38, "PBE0-D3(BJ)": 1.4, "r²SCAN-D4": 1.45, "B2GP-PLYP-D3(BJ)": 1.32, "CCSD(T)": 1.49}, {"member": "MoI2", "ωB97M-V": 2.91, "PBE0-D3(BJ)": 2.86, "r²SCAN-D4": 2.79, "B2GP-PLYP-D3(BJ)": 2.8, "CCSD(T)": 2.92}, {"member": "MoI3", "ωB97M-V": 3.15, "PBE0-D3(BJ)": 2.94, "r²SCAN-D4": 2.82, "B2GP-PLYP-D3(BJ)": 2.81, "CCSD(T)": 2.97}, {"member": "MoI4", "ωB97M-V": 3.29, "PBE0-D3(BJ)": 2.98, "r²SCAN-D4": 2.8, "B2GP-PLYP-D3(BJ)": 2.71, "CCSD(T)": 3.01}, {"member": "MoI5", "note": "ωB97M-V is 0.37 eV from CCSD(T) for this value, so the main value is unsure. In r²SCAN-D4 the adiabatic affinity is above the vertical detachment energy, by up to 0.10 eV in electronic energy, which a method's own lowest structures and states couldn't give. These are single points on ωB97X-D3(BJ)'s, so at least one of the two values is poor there.", "ωB97M-V": 4.44, "PBE0-D3(BJ)": 4.07, "r²SCAN-D4": 3.92, "B2GP-PLYP-D3(BJ)": 3.68, "CCSD(T)": 4.07}], "agreement": {"margin": 0.05, "all methods": {"on_each_member's_sign": {"agree": 5, "disagree": 0}, "on_each_pair's_order": {"agree": 7, "disagree": 2, "too_close_to_tell": 1}}, "PBE0-D3(BJ) against ωB97M-V": {"on_each_member's_sign": {"agree": 5, "disagree": 0}, "on_each_pair's_order": {"agree": 9, "disagree": 0, "too_close_to_tell": 1}, "mean_difference": -0.184, "mean_absolute_difference_as_percent_of_the_mean_size": 6.3, "mean_absolute_difference_in_changes_between_members_as_percent_of_their_mean_size": 16.0}, "r²SCAN-D4 against ωB97M-V": {"on_each_member's_sign": {"agree": 5, "disagree": 0}, "on_each_pair's_order": {"agree": 7, "disagree": 0, "too_close_to_tell": 3}, "mean_difference": -0.278, "mean_absolute_difference_as_percent_of_the_mean_size": 10.1, "mean_absolute_difference_in_changes_between_members_as_percent_of_their_mean_size": 23.8}, "B2GP-PLYP-D3(BJ) against ωB97M-V": {"on_each_member's_sign": {"agree": 5, "disagree": 0}, "on_each_pair's_order": {"agree": 7, "disagree": 2, "too_close_to_tell": 1}, "mean_difference": -0.37, "mean_absolute_difference_as_percent_of_the_mean_size": 12.2, "mean_absolute_difference_in_changes_between_members_as_percent_of_their_mean_size": 28.8}, "CCSD(T) against ωB97M-V": {"on_each_member's_sign": {"agree": 5, "disagree": 0}, "on_each_pair's_order": {"agree": 8, "disagree": 0, "too_close_to_tell": 2}, "mean_difference": -0.142, "mean_absolute_difference_as_percent_of_the_mean_size": 6.3, "mean_absolute_difference_in_changes_between_members_as_percent_of_their_mean_size": 19.2}}}, {"quantity": "the peak of the total cross section for ionisation by electrons, in Å²", "methods_and_checks": ["The binary-encounter-Bethe (BEB) model, on PySCF's Hartree–Fock orbitals with its threshold moved to DFT's ionisation energy, or on G₀W₀'s levels from ωB97X-D3(BJ). Both have core potentials beyond Ne. On 1 measured peak cross section of a transition metal's compound, BEB on Hartree–Fock's levels is off by 0.30 Å² (2.0%), but that is too few to judge."], "members": [{"member": "MoI", "BEB on Hartree–Fock's levels": 11.9, "BEB on G₀W₀'s levels": 13.2}, {"member": "MoI2", "BEB on Hartree–Fock's levels": 15.4, "BEB on G₀W₀'s levels": 17.3}, {"member": "MoI3", "BEB on Hartree–Fock's levels": 19.6, "BEB on G₀W₀'s levels": 22.1}, {"member": "MoI4", "BEB on Hartree–Fock's levels": 24.3, "BEB on G₀W₀'s levels": 27.7}, {"member": "MoI5", "BEB on Hartree–Fock's levels": 29.5, "BEB on G₀W₀'s levels": 34.6}], "agreement": {"BEB on G₀W₀'s levels against BEB on Hartree–Fock's levels": {"on_each_member's_sign": {"agree": 5, "disagree": 0}, "on_each_pair's_order": {"agree": 10, "disagree": 0}, "mean_difference": 2.84, "mean_absolute_difference_as_percent_of_the_mean_size": 14.1, "mean_absolute_difference_in_changes_between_members_as_percent_of_their_mean_size": 20.6}}}, {"quantity": "the mean static electronic polarisability, in Å³", "methods_and_checks": ["ωB97M-V without its VV10 term, in PySCF, with all electrons in x2c-TZVPPall and diffuse functions. The polarisability is the electronic part alone, from the dipole in small static fields. The check that follows covers only the members that are marked as within it. On 16 measured polarisabilities (of hydrides, halides, three metallocenes and OsO4), ωB97M-V is off by a mean of 0.31 Å³ (3.6%), which passes the limit of 6% that was set beforehand, as do its trends."], "members": [{"member": "MoI", "ωB97M-V": 13.1}, {"member": "MoI2", "ωB97M-V": 17.7}, {"member": "MoI3", "ωB97M-V": 23.0}, {"member": "MoI4", "ωB97M-V": 29.2}, {"member": "MoI5", "ωB97M-V": 34.8}]}]}